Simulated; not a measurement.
{"formula": "CoMnV4O12", "space_group": "P1", "property": "band gap", "method": {"name": "HSE06, without phonons or spin–orbit coupling", "program": "dft", "known_error": "In our tests on 44 magnetic insulators of 3d metals, HSE06 missed the measured gap, mostly an edge of absorption, by 0.7 eV on average, and was usually too wide."}, "notes": ["The least direct gap is taken within one spin.", "HSE06's band edges were sought on its k-mesh, at points where the ground state's bands lie at or near their edges, and where its own levels pointed to a narrower gap. So a place that symmetry doesn't fix is usually taken from those bands, and is only rough.", "Excitations within a partly filled d shell can absorb light far below this gap.", "Coordinates of k are in the reciprocal axes of the conventional cell.", "The remaining notes are on the crystal's structure and ground state.", "r²SCAN+U can choose the wrong magnetic order, or give one to a crystal that really has none.", "With a U, an order of the d orbitals can distort a crystal far more than it really does."], "values": {"band_gap_eV": 2.77, "gap_type": "indirect", "valence_top_at": "near k = (0.35, 0.15, 0.16)", "conduction_bottom_at": "near k = (0.32, 0.41, 0.37)", "least_direct_gap_eV": 2.8, "least_direct_gap_at": "near k = (0.35, 0.32, 0.33)", "sizes_of_the_largest_moments_within_atomic_spheres_μB": {"Mn": 4.13, "Co": 2.61}}, "structure": {"cell": {"a": 5.811, "b": 6.754, "c": 6.766, "alpha": 83.77, "beta": 74.69, "gamma": 74.46}, "sites": [["Co", "1a", 0, 0, 0], ["Mn", "1a", 0.4983, 0.1739, 0.826], ["V", "1a", 0.0076, 0.8804, 0.5231], ["V", "1a", 0.4955, 0.2932, 0.299], ["V", "1a", 0.504, 0.7016, 0.7037], ["V", "1a", 0.99, 0.4761, 0.1225], ["O", "1a", 0.0271, 0.9981, 0.2952], ["O", "1a", 0.1014, 0.286, 0.954], ["O", "1a", 0.2002, 0.4391, 0.2785], ["O", "1a", 0.3021, 0.731, 0.5419], ["O", "1a", 0.381, 0.892, 0.8718], ["O", "1a", 0.474, 0.1716, 0.5248], ["O", "1a", 0.5255, 0.475, 0.8242], ["O", "1a", 0.6161, 0.1259, 0.1079], ["O", "1a", 0.6972, 0.4545, 0.271], ["O", "1a", 0.7994, 0.7225, 0.5608], ["O", "1a", 0.8984, 0.0475, 0.7138], ["O", "1a", 0.9659, 0.7053, 0.0066]], "relaxed_in": "r²SCAN+U (U = 2.3 eV on Co, 1.7 eV on Mn and 1 eV on V)", "starting_structure": "a calculated one from the Materials Project"}, "ground_state": {"method": "r²SCAN+U", "program": "dft", "energy_above_hull_meV_per_atom": 0, "band_gap_eV": 1.87, "magnetic_order": "ferromagnetic"}, "notes_on_the_results": {"notes": ["Both edges belong to the majority spin.", "The remaining notes are on the crystal's structure and ground state.", "The crystal's structure is within 0.1 Å of space group C2.", "The crystal's relaxation began in space group C2 with 18 atoms in the primitive cell, and didn't keep that symmetry."]}, "run_times": {"this_property": ["HSE06 single point with band energies (18 atoms, 36 k-points, bands at 11 k-points, spin-polarised): 2.7 min on 16 vCPUs (AMD EPYC)."]}}